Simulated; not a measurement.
{"formula": "BaSr2Ca4", "space_group": "P3m1", "property": "orbital make-up of the electronic states", "method": {"name": "r²SCAN, with Löwdin's projections of the states", "program": "our DFT code", "known_error": "In our tests on 61 crystals, our DFT code and VASP agreed within 0.05 eV on a centre and 1 point on a share nine times in ten, but another choice of orbitals often changes a share by 10 to 60% of itself, and typically moves a centre by 0.1 eV, or by 0.3 for an early metal's d and 0.7 for a metal's p."}, "notes": ["Our DFT code projects the states on free atoms' orbitals, made orthogonal by Löwdin's method, and our own script averages over energy, so counts and shares are approximate.", "A shell's centre is the mean energy of the middle 80% of its filled states, over all its element's atoms, and its marks are the means around their 10% and 90% points. Its count includes its share of the bonds, so a formally empty shell has one too.", "Energies are from the Fermi level, and states are counted down to −17 eV. A shell may have gaps between its marks, so its centre is a mean and needn't be a level. Weight in a distant band can pull a mark far out, and the centre too.", "Densities of states are of both spins, and are converged to about 5%, except beside narrow peaks and in dips. Those at the Fermi level are averaged over about 0.1 eV, so beside a steep edge they take in its tail.", "The rest of the states lies in shells that aren't named, such as most elements' outer s, or in no orbital, as between the atoms. Most metals' empty p shells aren't projected on, so their neighbours' counts and shares take in part of that weight.", "The empty d shells of Ba, Sr and Ca are projected on for the shares, and not for the counts.", "The d shells of Ba, Sr and Ca are wide enough to take in part of the neighbours' states, so their weight at the Fermi level can be too high.", "These states are calculated without spin–orbit coupling, which would split Ba 5p."], "caution": "The crystal's structure or ground state is in some doubt; see the notes after the results.", "values": {"filled_shells": {"Ba 5p": {"electrons_per_atom": 6.0, "centre_eV": -14.41, "lower_mark_eV": -14.7, "upper_mark_eV": -14.2}}, "states_at_the_fermi_level_per_eV_per_atom": 0.64, "mean_states_per_eV_per_atom_in_ranges_from_the_fermi_level": {"−1.5 to 0 eV": 0.87, "−0.3 to 0 eV": 0.92, "0 to 0.3 eV": 0.63, "0 to 1.5 eV": 1.36}, "shares_at_the_fermi_level_percent": {"Ca 3d": 34, "Sr 4d": 24, "Ba 5d": 18, "the rest": 25}, "states_at_the_fermi_level_per_eV_per_atom_of_its_element": {"Ba 5d": 0.81, "Sr 4d": 0.53, "Ca 3d": 0.38}}, "structure": {"cell": {"a": 4.141, "c": 23.633}, "sites": [["Ba", "1a", 0, 0, 0], ["Sr", "1a", 0, 0, 0.2894], ["Sr", "1a", 0, 0, 0.5743], ["Ca", "1b", "1/3", "2/3", 0.1455], ["Ca", "1b", "1/3", "2/3", 0.8497], ["Ca", "1c", "2/3", "1/3", 0.4311], ["Ca", "1c", "2/3", "1/3", 0.7156]], "relaxed_in": "r²SCAN", "starting_structure": "a calculated one from the Alexandria database"}, "ground_state": {"method": "r²SCAN", "program": "our DFT code", "energy_above_hull_meV_per_atom": 21, "magnetic_order": "ferrimagnetic", "kind_of_order_is_decided_in_this_method": false}, "notes_on_the_results": {"notes": ["Within 1.5 eV of the Fermi level the density of states, per eV and atom and averaged over about 0.1 eV, is highest (2.02) at the upper end of that range. Within 1.5 eV of the Fermi level it is lowest (0.53) at +0.10 eV.", "The remaining notes are on the crystal's structure and ground state.", "The magnetic order is undecided, since the lowest states are too close to rank with confidence. DFT often gives a metal weak moments that the real one lacks, so this one's may not be real.", "The magnetic order is in doubt, since the runs that ranked the orders may have filled the orbitals differently."]}, "run_times": {"this_property": ["Our DFT code, r²SCAN single point with density of states, 6 runs (7 atoms, 972-point k-mesh for the density of states, spin-polarised): from 3.4 min to 13 min (both of those: 675 k-points) on 16 vCPUs (AMD EPYC), summing to 44 min.", "Of these, the runs added for the analysis of the shells (methods run: r²SCAN) used 6.4 vCPU-hours.", "Of these, the runs added for the analysis of the Fermi level (methods run: r²SCAN) used 5.4 vCPU-hours.", "A calculation may also rest on runs that weren't added for it."]}}